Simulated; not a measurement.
{"formula": "La2V2N5", "space_group": "C2/m", "property": "Bader charges", "method": {"name": "r²SCAN, with Bader's analysis of the density", "program": "our DFT code", "known_error": "In our tests on over 100 crystals, our DFT code's and VASP's mean charges of an element differed by 0.01 e in the median, and by about 0.3 e at most, in perchlorates, where our DFT code's match a calculation with all the electrons."}, "notes": ["Sites are numbered by element in the order of the structure's list, and are given only where an element's atoms differ by 0.05 e or more.", "A Bader charge is not an oxidation state: in a salt it's usually smaller, and in an alloy it also counts how the atoms share the space.", "Our own script averages the atoms' charges, and gives any maximum of the density on a bond between two like atoms of a non-metal or metalloid to those atoms.", "Electrons between the atoms, as in an electride, count as an atom's unless the density has a maximum there."], "values": {"mean_charges_e": {"La": 1.92, "V": 1.86, "N": -1.51}, "charges_of_unlike_sites_e": {"N1": -1.63, "N2": -1.45, "N3": -1.52}, "mean_basin_volumes_Å3": {"La": 18.7, "V": 7.8, "N": 13.6}}, "structure": {"cell": {"a": 10.923, "b": 4.016, "c": 5.833, "beta": 108.75}, "sites": [["La", "4i", 0.4039, 0, 0.6887], ["V", "4i", 0.1619, 0, 0.8924], ["N", "2a", 0, 0, 0], ["N", "4i", 0.1563, 0, 0.5935], ["N", "4i", 0.3403, 0, 0.0595]], "relaxed_in": "r²SCAN", "starting_structure": "a calculated one from the Alexandria database"}, "ground_state": {"method": "r²SCAN", "program": "our DFT code", "energy_above_hull_meV_per_atom": 70, "magnetic_order": "none"}, "run_times": {"this_property": ["Our DFT code, r²SCAN single point with Bader charges (9 atoms, 768 k-points): 20 s on 16 vCPUs (Intel Xeon)."]}}